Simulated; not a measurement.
{"formula": "Ba2InGaO5", "space_group": "Imma", "property": "surface energy and band edges", "of": {"face": "(1 1 0)", "terminations": ["Ba, with O at 0.15 Å beneath it as cut", "InO, with Ba at 0.66 Å beneath it as cut"]}, "method": {"name": "r²SCAN on a slab", "program": "dft"}, "notes": ["The cut breaks 19.6 Ba–O (2.73 to 3.02 Å), 5.9 In–O (2.14 to 2.31 Å) and 2.0 Ga–O (1.87 Å) bonds per nm², for the two new faces together.", "The slab's two sides differ, so its energy and stress are their means, and any pair of numbers is in the order of the terminations.", "The slab is bare and stoichiometric. A learned potential (PET-OMat) chose its cut.", "The remaining notes are on the crystal's structure and ground state.", "The gap of an oxide of Zn, Cd, In or tetravalent Sn in r²SCAN is often half the real one."], "caution": "Some of these results are doubtful; see the notes after them.", "values": {"mean_surface_energy_J_per_m2": null, "ionisation_energy_eV": null, "electron_affinity_eV": null}, "structure": {"cell": {"a": 5.939, "b": 15.535, "c": 6.136}, "sites": [["Ba", "8h", 0, 0.1191, 0.5057], ["In", "4a", 0, 0, 0], ["Ga", "4e", 0, 0.25, 0.0651], ["O", "4c", 0.25, 0.25, 0.25], ["O", "8g", 0.25, 0.0113, 0.25], ["O", "8h", 0, 0.1459, 0.9296]], "relaxed_in": "r²SCAN", "starting_structure": "a calculated one from the Materials Project", "slab": {"atoms": 54, "thickness_A": 16.6, "surface_cell": {"a": 6.14, "b": 8.86, "gamma": 110.3}}}, "ground_state": {"method": "r²SCAN", "program": "dft", "energy_above_hull_meV_per_atom": 0, "magnetic_order": "none"}, "notes_on_the_results": {"notes": ["As cut, the slab has an electric field inside, from a polar cut or from charge that passes between its sides, and it wasn't relaxed. Another termination of this face needn't have one. Such a field tilts a slab's levels, and makes its energy depend on its thickness. So its figures are unreliable, and none is given as a value.", "The remaining notes are on the crystal's structure and ground state.", "The crystal's relaxation began in space group Ima2 with 18 atoms in the primitive cell, and ended within 0.03 Å of the higher symmetry of space group Imma."], "on_the_method": {"known_error": "None applies, since it gives no value."}}, "run_times": {"this_property": ["The learned potential PET-OMat, first guess at the structure, which DFT may not use (18 atoms): 9 s on 4 vCPUs (Intel Xeon).", "The learned potential PET-OMat, screening and relaxations of candidate slabs, 4 runs (at most 128 atoms): from 2.1 min (1 face) to 7.7 min (13 faces) on 16 vCPUs (Intel Xeon), summing to 16 min.", "r²SCAN single point, 22 runs: from 16 s (36 atoms, 30 k-points) to 8.9 min (108 atoms, 27 k-points, cell with vacuum) on 16 vCPUs (AMD EPYC), summing to 42 min.", "r²SCAN single point, 3 runs (18 atoms): from 24 s (4×4×4 k-mesh) to 52 s (56 k-points) on 4 vCPUs, summing to 1.8 min.", "r²SCAN single point (180 atoms, 27 k-points, cell with vacuum): 11 min on 32 vCPUs (AMD EPYC).", "r²SCAN relaxation in a fixed cell, 7 runs (cell with vacuum): from 61 s (72 atoms, 4 k-points, 6 steps) to 18 min (180 atoms, 12 k-points, 8 steps) on 16 vCPUs (AMD EPYC), summing to 33 min.", "r²SCAN single point with band energies, 2 runs (108 atoms, 6 k-points, bands at 17 k-points, cell with vacuum): 4.0 min each on 16 vCPUs (AMD EPYC).", "r²SCAN single point with band energies (18 atoms, 32 k-points, bands at 1 k-point): 15 s on 4 vCPUs (AMD EPYC).", "HSE06 single point (18 atoms, 32 k-points): 16 s on 16 vCPUs (Intel Xeon 6975P-C).", "HSE06 single point (72 atoms, 4 k-points, cell with vacuum): 41 min on 32 vCPUs (AMD EPYC).", "HSE06 single point (72 atoms, 2 k-points, cell with vacuum): 23 min on 16 vCPUs (AMD EPYC).", "HSE06 single point (108 atoms, 4 k-points, cell with vacuum): 11 min on 16 vCPUs (AMD EPYC).", "Together these used 64 vCPU-hours.", "These runs were for 7 cuts of its faces together."]}}